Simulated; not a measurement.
{"formula": "BaAu2O2", "space_group": "I4_1/amd", "property": "dielectric response", "method": {"name": "r²SCAN perturbation theory, at 0 K", "program": "dft", "known_error": "In our tests against measurements, in r²SCAN, electronic permittivities over 5, in transition metals' compounds, were typically 16% too high (12 crystals), and static ones under 20 in those compounds were 13% off (10, mostly measured at room temperature)."}, "notes": ["The indices and the reflectance, at normal incidence, hold well below the gap and above the vibrations, and the polarisability is by Clausius and Mossotti's relation. A single permittivity is a mean over directions, and the single index and the reflectance follow from the mean electronic permittivity. The principal indices are listed lowest first, and the birefringence is their spread.", "Tensors have x along a and y in the plane of a and b, and a Born tensor is that of the atom at its site's listed position, with a row for each direction of the field.", "The listed frequencies are harmonic, at Γ and transverse, with each degenerate set given once. Stability away from Γ wasn't calculated.", "The values leave out spin–orbit coupling.", "The remaining notes are on the crystal's structure and ground state.", "In our tests on compounds of Rh, Ir, Pd, Pt or Au with oxygen or a halogen, the gap in r²SCAN was typically 30 to 50% narrower than HSE06's, which may itself be too wide.", "With spin–orbit coupling a gap in r²SCAN is usually too narrow, so it needn't be nearer the real one than the gap without."], "caution": "Some of these results are doubtful; see the notes after them.", "structure": {"origin_choice": 2, "cell": {"a": 6.006, "c": 10.615}, "sites": [["Ba", "4a", 0, 0.75, 0.125], ["Au", "8d", 0, 0, 0.5], ["O", "8e", 0, 0.25, 0.121]], "relaxed_in": "r²SCAN", "starting_structure": "a calculated one from the Open Quantum Materials Database"}, "values": {"static_permittivity": 18.8, "electronic_permittivity": 5.9, "ionic_permittivity": 12.9, "refractive_index": 2.43, "principal_refractive_indices": [2.418, 2.434, 2.434], "birefringence": 0.016, "reflectance_below_the_gap": 0.174, "electronic_polarisability_Å3_per_formula_unit": 14.2, "static_permittivity_tensor": [[22.5, 0, 0], [0, 22.5, 0], [0, 0, 11.4]], "electronic_permittivity_tensor": [[5.92, 0, 0], [0, 5.92, 0], [0, 0, 5.85]], "born_charges_e": [{"site": "Ba", "mean": 3.11, "tensor": [[2.92, 0, 0], [0, 2.92, 0], [0, 0, 3.5]]}, {"site": "Au", "mean": 0.5, "tensor": [[-0.7, 0, 0], [0, 1.48, 1.33], [0, 0.49, 0.71]]}, {"site": "O", "mean": -2.05, "tensor": [[-2.43, 0, 0], [0, -1.26, 0], [0, 0, -2.46]]}], "infrared_active_frequencies_cm-1": [42, 60, 81, 92, 148, 246, 515, 521], "permittivity_that_each_adds": [3.58, 6.25, 0.28, 0.76, 0.61, 0.45, 0.5, 0.46], "other_optical_frequencies_cm-1": [28, 70, 75, 79, 86, 125, 142, 500, 507, 514, 537], "highest_polar_longitudinal_frequency_cm-1": 581}, "ground_state": {"method": "r²SCAN", "program": "dft", "energy_above_hull_meV_per_atom": 77, "magnetic_order": "none"}, "notes_on_the_results": {"notes": ["The k-mesh may be coarse for the vibrations. It wasn't refined further, since a small error in their forces would change the static permittivity by under 4%.", "Of the 12.9 that the ions add to the mean permittivity, 6.25 comes from the vibration at 60 cm⁻¹ (kinetic energy 54% Au and 42% Ba) and 3.58 from that at 42 cm⁻¹ (67% Au and 31% Ba). The polar vibrations' mean frequency, weighted by what each adds and taken over inverse squares, is 58 cm⁻¹.", "The lowest optical vibration's kinetic energy is 80% O and 20% Ba, and the highest one's 90% O.", "The lowest vibration at Γ, at 28 cm⁻¹, is too near zero to tell whether the crystal would distort.", "The structure's symmetry forbids piezoelectricity.", "The remaining notes are on the crystal's structure and ground state.", "The crystal's relaxation began in space group C2/c with 10 atoms in the primitive cell, and ended within 0.03 Å of the higher symmetry of space group I4_1/amd."]}, "run_times": {"this_property": ["r²SCAN DFPT Γ-point phonons, permittivity and Born charges with their ground state (10 atoms, 75 k-points, further k-points of its own for the field's response): 76 s on 16 vCPUs (Intel Xeon)."]}}